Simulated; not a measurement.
{"formula": "Li4SnIrO6", "space_group": "C2", "property": "effective masses", "method": {"name": "r²SCAN without spin–orbit coupling or phonons, as the bare bands' conductivity masses, averaged over each edge's carriers at 300 K", "program": "The DFT code and BoltzTraP2 26.3.1"}, "notes": ["A carrier's mass is the harmonic mean over directions.", "The distance to the next band is the least at one k-point, among the states within 0.1 eV of the edge.", "Spin–orbit coupling on its heavy atoms can change the masses markedly.", "The moments are held in their order, which a real crystal may have lost at 300 K. Another order, even of nearly the same energy, can halve or double a heavy mass.", "Values are capped at 50 mₑ. A heavier mass is only rough, and the interpolation's noise can make it far too light.", "The remaining notes are on the crystal's structure and ground state.", "The ground state's two gaps alone don't show whether spin–orbit coupling has inverted the bands.", "The magnetic orders were compared without spin–orbit coupling, which is strong on Ir, and can change which is lowest.", "r²SCAN can choose the wrong magnetic order, or give one to a crystal that really has none."], "caution": "Some of these results are doubtful; see the notes after them.", "values": {"electron_mass_mₑ": 18, "electron_masses_by_direction_mₑ": {"along b": 7.4, "along a": 31, "normal to the ab plane": "over 50"}, "electron_density_of_states_mass_mₑ": 15, "effective_density_of_conduction_states_at_300_K_per_cm3": 1.5e+21, "distance_to_the_next_conduction_band_of_its_spin_eV": 2.66, "hole_mass_mₑ": 3.7, "hole_masses_by_direction_mₑ": {"at 7° from a": 1.9, "at 7° from the normal to the ab plane": 7.0, "along b": 7.0}, "hole_density_of_states_mass_mₑ": 3.9, "effective_density_of_valence_states_at_300_K_per_cm3": 1.9e+20, "distance_to_the_next_valence_band_of_its_spin_eV": 0.23}, "structure": {"cell": {"a": 5.264, "b": 9.075, "c": 5.132, "beta": 109.54}, "sites": [["Li", "2a", 0, 0, 0], ["Li", "2a", 0, 0.3168, 0], ["Li", "2a", 0, 0.622, 0], ["Li", "2b", 0, 0.1452, 0.5], ["Sn", "2b", 0, 0.8159, 0.5], ["Ir", "2b", 0, 0.4799, 0.5], ["O", "4c", 0.2282, 0.6452, 0.7335], ["O", "4c", 0.2484, 0.4751, 0.2622], ["O", "4c", 0.2425, 0.328, 0.7313]], "relaxed_in": "r²SCAN", "starting_structure": "a calculated one from the Open Quantum Materials Database"}, "ground_state": {"method": "r²SCAN", "program": "dft", "energy_above_hull_meV_per_atom": 22, "magnetic_order": "antiferromagnetic"}, "notes_on_the_results": {"notes": ["Electrons: 7.43 mₑ along b, 30.6 along a and 380 normal to the ab plane, with a harmonic mean of 17.6. Their density-of-states mass, with all bands and valleys, is 15.3 mₑ. At the edge's own wavevector, the next band of its spin lies 2.74 eV higher. Among the states within 0.1 eV of the edge, that vertical distance falls to about 2.66 eV.", "The gap of these bands, 0.35 eV, is well under HSE06's, 1.71, but HSE06 can overstate the gaps of such compounds, so either may be the nearer.", "The real crystal may be a metal, without these band edges.", "The magnetic cell is twice as large as the crystal's primitive cell. That folds the bands, so the next band can be the same one, brought from another wavevector.", "The remaining notes are on the crystal's structure and ground state.", "Without a U, the gap in r²SCAN of a compound with moments on an open d shell can be several times too narrow."], "on_the_method": {"known_error": "We have no test on magnets or on bands as narrow as its electrons' and holes', whose masses depend strongly on the functional, and whose real carriers often hop as small polarons."}}, "run_times": {"this_property": ["r²SCAN single point with band energies, 5 runs (24 atoms, 160 k-points, spin-polarised): from 22 s (bands at 1 k-point) to 2.4 min (bands at 320 k-points) on 16 vCPUs (Intel Xeon), summing to 7.6 min.", "BoltzTraP2, band interpolation and Boltzmann transport (24 atoms, 8 bands, 337 irreducible k-points): 6 s on 4 vCPUs (AMD EPYC).", "Together these used 2.0 vCPU-hours."]}}